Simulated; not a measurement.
{"formula": "VW2Ir9", "space_group": "P4/mmm", "property": "Bader charges", "method": {"name": "r²SCAN, with Bader's analysis of the density", "program": "our DFT code", "known_error": "In our tests on over 100 crystals, our DFT code's and VASP's mean charges of an element differed by 0.01 e in the median, and by about 0.3 e at most, in perchlorates, where our DFT code's match a calculation with all the electrons."}, "notes": ["A Bader charge is not an oxidation state: in a salt it's usually smaller, and in an alloy it also counts how the atoms share the space.", "Our own script averages the atoms' charges, and gives any maximum of the density on a bond between two like atoms of a non-metal or metalloid to those atoms.", "Electrons between the atoms, as in an electride, count as an atom's unless the density has a maximum there.", "The values leave out spin–orbit coupling.", "The remaining notes are on the crystal's structure and ground state.", "r²SCAN can give a metal moments that are too large, or that the real one lacks, and can choose the wrong order."], "caution": "The crystal's structure or ground state is in some doubt; see the notes after the results.", "structure": {"cell": {"a": 3.853, "c": 11.563}, "sites": [["V", "1a", 0, 0, 0], ["W", "2g", 0, 0, 0.3291], ["Ir", "1c", 0.5, 0.5, 0], ["Ir", "2e", 0, 0.5, 0.5], ["Ir", "2h", 0.5, 0.5, 0.3335], ["Ir", "4i", 0, 0.5, 0.1668]], "relaxed_in": "r²SCAN", "starting_structure": "a calculated one from the Alexandria database"}, "values": {"mean_charges_e": {"V": 1.38, "W": 1.36, "Ir": -0.45}, "mean_basin_volumes_Å3": {"V": 8.8, "W": 11.9, "Ir": 15.5}}, "ground_state": {"method": "r²SCAN", "program": "our DFT code", "energy_above_hull_meV_per_atom": 45, "magnetic_order": "ferromagnetic", "kind_of_order_is_decided_in_this_method": false}, "notes_on_the_results": {"notes": ["The remaining notes are on the crystal's structure and ground state.", "The magnetic order is undecided, since the lowest states are too close to rank with confidence."]}, "run_times": {"this_property": ["Our DFT code, r²SCAN single point with Bader charges, 2 runs (12 atoms, 648 k-points, spin-polarised): 22 to 36 s each on 16 vCPUs (AMD EPYC)."]}}